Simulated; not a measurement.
{"formula": "Ba2AgIn3Ge4", "space_group": "P-4m2", "property": "Bader charges", "method": {"name": "r²SCAN, with Bader's analysis of the density", "program": "our DFT code", "known_error": "In our tests on over 100 crystals, our DFT code's and VASP's mean charges of an element differed by 0.01 e in the median, and by about 0.3 e at most, in perchlorates, where our DFT code's match a calculation with all the electrons."}, "notes": ["Sites are numbered by element in the order of the structure's list, and are given only where an element's atoms differ by 0.05 e or more.", "A Bader charge is not an oxidation state: in a salt it's usually smaller, and in an alloy it also counts how the atoms share the space.", "Our own script averages the atoms' charges, and gives any maximum of the density on a bond between two like atoms of a non-metal or metalloid to those atoms.", "Electrons between the atoms, as in an electride, count as an atom's unless the density has a maximum there."], "structure": {"cell": {"a": 4.898, "c": 10.808}, "sites": [["Ba", "2g", 0, 0.5, 0.25], ["Ag", "1a", 0, 0, 0], ["In", "1b", 0.5, 0.5, 0], ["In", "2g", 0, 0.5, 0.6243], ["Ge", "1c", 0.5, 0.5, 0.5], ["Ge", "1d", 0, 0, 0.5], ["Ge", "2g", 0, 0.5, 0.873]], "relaxed_in": "r²SCAN", "starting_structure": "a calculated one from the Alexandria database"}, "values": {"mean_charges_e": {"Ba": 1.29, "Ag": -0.27, "In": 0.17, "Ge": -0.7}, "charges_of_unlike_sites_e": {"In1": 0.22, "In2": 0.14, "Ge1": -0.66, "Ge2": -0.65, "Ge3": -0.75}, "mean_basin_volumes_Å3": {"Ba": 27.9, "Ag": 23.8, "In": 24.2, "Ge": 26.7}}, "ground_state": {"method": "r²SCAN", "program": "our DFT code", "energy_above_hull_meV_per_atom": 64, "magnetic_order": "none"}, "run_times": {"this_property": ["Our DFT code, r²SCAN single point with Bader charges (10 atoms, 384 k-points): 77 s on 4 vCPUs (Intel Xeon)."]}}